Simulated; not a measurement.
{"formula": "Ca5Pd6Ge6", "space_group": "Im-3m", "property": "Bader charges", "method": {"name": "r²SCAN, with Bader's analysis of the density", "program": "our DFT code", "known_error": "In our tests on over 100 crystals, our DFT code's and VASP's mean charges of an element differed by 0.01 e in the median, and by about 0.3 e at most, in perchlorates, where our DFT code's match a calculation with all the electrons."}, "notes": ["Sites are numbered by element in the order of the structure's list, and are given only where an element's atoms differ by 0.05 e or more.", "A Bader charge is not an oxidation state: in a salt it's usually smaller, and in an alloy it also counts how the atoms share the space.", "Our own script averages the atoms' charges, and gives any maximum of the density on a bond between two like atoms of a non-metal or metalloid to those atoms.", "Electrons between the atoms, as in an electride, count as an atom's unless the density has a maximum there."], "values": {"mean_charges_e": {"Ca": 1.41, "Pd": -0.69, "Ge": -0.48}, "charges_of_unlike_sites_e": {"Ca1": 1.33, "Ca2": 1.43}, "mean_basin_volumes_Å3": {"Ca": 13.9, "Pd": 21.0, "Ge": 23.8}}, "structure": {"cell": {"a": 8.776}, "sites": [["Ca", "2a", 0, 0, 0], ["Ca", "8c", 0.25, 0.25, 0.25], ["Pd", "12d", 0.25, 0, 0.5], ["Ge", "12e", 0.3482, 0, 0]], "relaxed_in": "r²SCAN", "starting_structure": "a measured one from the Crystallography Open Database"}, "ground_state": {"method": "r²SCAN", "program": "our DFT code", "energy_above_hull_meV_per_atom": 0, "magnetic_order": "none"}, "run_times": {"this_property": ["Our DFT code, r²SCAN single point with Bader charges (17 atoms, 7×7×7 k-mesh): 25 s on 4 vCPUs (AMD EPYC)."]}}